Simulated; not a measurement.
{"material": "amorphous Ta₈₇Hf₇Ti₆ oxide", "family": "optical oxide films and glasses", "design": {"base": "Ta", "second": "Hf", "second_percent": 7, "third": "Ti", "third_percent": 6, "fourth": null, "fourth_percent": 0}, "nominal_atomic_percent": {"Hf": 2.04, "O": 70.89, "Ta": 25.33, "Ti": 1.75}, "method": "One cell of this glass, which learned potentials quenched from the melt and DFT then relaxed. One cell's values scatter about the glass's. Springs kept the hot anions from pairing. So fast a quench leaves more disorder than a real glass has, and the composition may really crystallise or unmix. VASP then calculated the cells in r²SCAN+rVV10 at one k-point, without spin. A cell counts as relaxed if no force is over 0.15 eV/Å. A learned potential proposes how the ions follow a strain or a field, and directions in which it slides are pinned. That can leave one cell's modulus a fifth too high. The moduli are Voigt's averages, an upper bound. Neighbours are counted within 1.32 times the cation's usual distance to its three nearest anions, and their means are over the cations. The mean bond length averages each kind of bond's median. The formation energy is from the elements' crystals and molecules, whose runs had their own cutoff and k-meshes, with no correction. The electrons' responses are plain r²SCAN's. The spectrum is of independent electrons on a finer mesh, with the empty bands raised by HSE06's shift. Tauc's line is fitted where α is 30,000 to 200,000 per cm, and no gap is given where it ends well below the cells' lowest transitions. The index is at 633 nm, from ε∞ in a finite field, with that spectrum's dispersion.", "check_against_measurements": {"summary": "Against measurements on dense films and bulk glasses of oxides and oxynitrides, this method's mean error, and its root-mean-square error in a change, were: density 1% low and 5% (45 cases); Young's modulus 18% low and 21% (29 cases); index 1% high and 3% (34 cases); dielectric constant κ 3% low and 37% (76 cases); Tauc gap 13% low and 23% (31 cases, and 1 with no value). Over amorphous materials of all sorts, they were 1% high and 2% for 50 bond lengths, and 1% high and 13% for 53 coordination numbers. No formation energy or thermal conductivity was compared.", "properties": {"density": {"bar": "met", "least_change_taken_as_resolved": "12%"}, "Young's modulus": {"bar": "missed, with an error in a change of 21% (23% among films), against a bar of 11% and 64% for predicting no change", "least_change_taken_as_resolved": "26%"}, "refractive index": {"bar": "missed, with an error in a change of 4.1% among films, against a bar of 3.5% and 19% for predicting no change", "least_change_taken_as_resolved": "7%"}, "dielectric constant κ": {"bar": "missed, with an error in a change of 37% (45% among films), against a bar of 15% and 90% for predicting no change", "least_change_taken_as_resolved": "57%"}, "Tauc gap": {"bar": "missed, with an error in a change of 23%, against a bar of 9% and 39% for predicting no change", "least_change_taken_as_resolved": "26%"}, "mean bond length": {"bar": "missed, with an error in a change of 2.7% among films, against a bar of 2% and 22% for predicting no change", "least_change_taken_as_resolved": "4%"}, "mean coordination number": {"bar": "missed, with an error in a change of 13% (15% among films), against a bar of 10% and 69% for predicting no change", "least_change_taken_as_resolved": "17%"}}}, "atoms_in_the_cell": {"Hf": 2, "O": 73, "Ta": 26, "Ti": 2}, "density_g_per_cm3": 7.355, "youngs_modulus_gpa": 88.599, "mean_coordination": 5.567, "mean_bond_length_angstrom": 1.956, "formation_energy_ev_per_atom": -3.084, "static_dielectric_constant": 25.577, "refractive_index": 2.116, "tauc_gap_ev": 4.692, "bulk_modulus_gpa": 64.134, "shear_modulus_gpa": 34.888, "electronic_dielectric_constant": 4.29, "hse06_gap_between_levels_at_gamma_ev": 4.563, "failures": [], "structure_from_the_learned_potential": {"cubic_cell_side_angstrom": 11.397, "positions_angstrom": {"Hf": [[2.388, 5.531, 6.901], [0.062, 3.334, 8.519]], "O": [[5.421, 8.681, 3.775], [9.303, 11.021, 1.665], [6.712, 4.413, 3.206], [5.475, 0.582, 1.148], [3.632, 1.746, 6.215], [1.097, 2.003, 9.649], [6.04, 5.553, 8.1], [5.738, 7.277, 1.419], [8.502, 10.55, 8.123], [2.402, 7.889, 4.53], [7.894, 7.529, 6.975], [7.381, 2.131, 7.354], [9.453, 5.103, 3.123], [4.248, 9.942, 5.605], [3.808, 9.265, 1.153], [3.062, 9.646, 8.034], [4.477, 5.87, 3.306], [1.708, 3.608, 7.254], [5.755, 8.717, 7.814], [9.606, 6.787, 9.908], [1.001, 8.087, 10.014], [9.7, 0.671, 5.912], [2.146, 6.84, 0.56], [8.038, 0.682, 10.87], [0.353, 0.494, 1.089], [3.982, 7.123, 6.587], [7.585, 1.849, 2.23], [2.475, 1.613, 1.348], [5.691, 3.432, 5.539], [5.926, 0.783, 5.27], [10.794, 5.841, 0.821], [10.94, 11.32, 10.349], [3.853, 7.953, 10.403], [7.794, 4.369, 9.877], [5.04, 5.526, 10.635], [7.303, 9.765, 5.735], [10.196, 2.365, 3.027], [0.394, 5.455, 8.406], [0.866, 1.219, 6.235], [9.687, 8.436, 1.138], [10.272, 8.455, 7.907], [5.106, 3.075, 8.403], [7.948, 7.398, 3.252], [1.347, 9.926, 5.919], [2.395, 4.511, 11.099], [0.283, 0.094, 3.668], [8.311, 6.392, 0.739], [6.208, 6.369, 5.196], [7.005, 9.653, 0.763], [10.088, 9.586, 5.527], [0.802, 5.717, 5.512], [3.27, 4.386, 5.298], [8.823, 3.762, 1.015], [10.644, 4.002, 10.225], [10.997, 7.458, 3.37], [3.565, 1.388, 10.604], [5.351, 0.308, 7.843], [4.377, 2.976, 2.627], [3.099, 5.676, 8.745], [8.416, 3.001, 4.851], [9.32, 9.662, 10.488], [10.218, 3.617, 6.948], [1.599, 2.494, 3.969], [0.762, 9.249, 1.196], [6.898, 10.803, 3.114], [1.71, 5.383, 2.755], [5.538, 3.096, 11.204], [5.196, 10.24, 10.319], [2.126, 10.501, 10.633], [0.561, 3.333, 1.345], [1.518, 7.524, 7.261], [6.782, 7.865, 10.3], [9.846, 1.705, 8.572]], "Ta": [[7.414, 0.144, 1.432], [5.448, 8.71, 0.196], [0.175, 7.303, 8.593], [4.798, 10.117, 8.541], [8.828, 9.17, 6.835], [6.015, 7.046, 3.308], [11.368, 11.145, 5.417], [10.617, 10.233, 0.625], [5.929, 4.211, 9.652], [1.747, 0.914, 10.99], [9.007, 2.304, 6.47], [8.533, 7.957, 10.917], [0.494, 1.84, 2.597], [2.865, 8.856, 6.258], [4.822, 4.156, 3.999], [8.381, 3.436, 2.974], [4.379, 2.005, 0.837], [1.134, 5.058, 0.976], [5.999, 6.958, 6.952], [5.976, 10.422, 4.699], [9.245, 4.871, 11.034], [9.471, 6.81, 2.374], [1.154, 6.651, 4.018], [5.474, 2.004, 6.787], [2.291, 8.77, 0.122], [9.234, 0.22, 9.535]], "Ti": [[2.126, 2.538, 5.769], [3.34, 6.06, 10.437]]}}, "structure_relaxed_by_dft": {"cubic_cell_side_angstrom": 11.261, "positions_angstrom": {"Hf": [[2.29, 5.512, 6.924], [0.039, 3.386, 8.494]], "O": [[5.204, 8.556, 3.757], [9.202, 10.932, 1.628], [6.624, 4.401, 3.094], [5.402, 0.619, 1.028], [3.46, 1.666, 6.275], [1.058, 2.079, 9.589], [6.222, 5.346, 7.807], [5.638, 7.157, 1.284], [8.409, 10.39, 8.045], [2.376, 7.828, 4.554], [7.754, 7.385, 6.38], [7.165, 2.506, 7.56], [9.319, 5.062, 3.287], [4.248, 9.775, 5.829], [3.753, 9.132, 1.06], [3.084, 9.476, 8.084], [4.26, 5.813, 3.073], [1.64, 3.58, 7.249], [5.9, 8.509, 7.682], [9.602, 6.792, 9.881], [0.84, 8.287, 9.811], [9.448, 0.736, 5.993], [1.965, 6.576, 0.151], [7.878, 0.64, 10.705], [0.462, 0.342, 1.198], [3.908, 6.981, 6.659], [7.528, 1.795, 2.252], [2.505, 1.541, 1.352], [5.606, 3.413, 5.461], [5.616, 0.867, 5.04], [10.645, 5.821, 1.081], [10.859, 0.024, 10.315], [3.878, 7.703, 10.262], [8.048, 4.269, 9.683], [5.311, 5.331, 10.237], [7.145, 9.913, 5.636], [10.112, 2.373, 3.097], [0.351, 5.452, 8.219], [0.714, 1.358, 6.202], [9.554, 8.383, 1.255], [10.019, 8.26, 7.645], [4.792, 3.094, 8.248], [7.761, 7.3, 3.213], [1.244, 9.921, 6.046], [2.883, 4.223, 0.155], [0.266, 0.068, 3.7], [8.213, 6.313, 0.749], [5.857, 6.052, 4.978], [7.079, 9.413, 0.602], [9.861, 9.526, 5.361], [0.794, 5.612, 5.427], [3.182, 4.37, 5.281], [8.815, 3.713, 1.063], [10.993, 4.316, 10.364], [10.867, 7.412, 3.504], [3.5, 1.418, 10.398], [5.555, 0.334, 7.649], [4.38, 2.964, 2.565], [2.966, 5.42, 8.812], [8.213, 2.957, 4.887], [9.356, 9.525, 10.345], [10.022, 3.715, 6.927], [1.664, 2.481, 3.907], [0.829, 8.979, 1.218], [6.688, 10.567, 2.962], [1.571, 5.291, 2.566], [5.696, 2.938, 10.891], [5.199, 10.08, 10.02], [2.139, 10.374, 10.513], [0.546, 3.11, 1.213], [1.451, 7.465, 7.263], [6.701, 7.698, 10.086], [9.708, 1.777, 8.555]], "Ta": [[7.284, 0.163, 1.387], [5.327, 8.615, 0.067], [11.195, 7.238, 8.613], [4.884, 9.969, 8.206], [8.585, 9.065, 6.617], [5.848, 6.967, 3.162], [11.112, 11.098, 5.444], [10.541, 10.072, 0.68], [6.138, 3.937, 9.311], [1.705, 0.91, 10.886], [8.794, 2.407, 6.577], [8.322, 7.972, 10.917], [0.519, 1.773, 2.616], [2.673, 8.73, 6.321], [4.754, 4.189, 3.921], [8.299, 3.411, 3.014], [4.327, 2.108, 0.722], [1.125, 4.829, 0.773], [5.914, 6.756, 6.727], [5.743, 10.351, 4.589], [9.254, 4.898, 11.008], [9.409, 6.738, 2.46], [1.195, 6.529, 3.939], [5.29, 2.034, 6.701], [2.219, 8.597, 11.246], [9.143, 0.193, 9.443]], "Ti": [[2.055, 2.585, 5.73], [3.55, 5.756, 10.395]]}}, "run_times": ["melt and quench on the learned potential PET-MAD-S 1.6 (with VASP's single points, to correct its pressure), 6 runs (100 to 103 atoms): 3,944 to 8,437 s each on 4 vCPUs (AMD EPYC, Intel Xeon).", "r²SCAN+rVV10 relaxation in VASP, 6 runs (100 to 103 atoms): 637 to 2,252 s each on 16 vCPUs (AMD EPYC, Intel Xeon).", "r²SCAN response to a field in VASP, 4 runs (100 to 103 atoms): 1,394 to 4,091 s each on 16 vCPUs (AMD EPYC, Intel Xeon).", "r²SCAN+rVV10 force constants in VASP, 4 runs (100 to 103 atoms): 551 to 1,047 s each on 16 vCPUs (AMD EPYC, Intel Xeon).", "r²SCAN+rVV10 elastic constants in VASP, 6 runs (100 to 103 atoms): 1,020 to 2,261 s each on 16 vCPUs (AMD EPYC, Intel Xeon).", "HSE06 levels in VASP, 4 runs (100 to 103 atoms): 325 to 398 s each on 16 vCPUs (AMD EPYC, Intel Xeon).", "r²SCAN optical spectrum in VASP, 4 runs (100 to 103 atoms): 547 to 878 s each on 16 vCPUs (AMD EPYC, Intel Xeon)."]}